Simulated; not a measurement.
{"series": "Selective deposition: Hf(OiPr)₄ [tetraisopropoxohafnium] on each surface", "what_changes": "the surface", "about": "These values are gathered from the members' own records, and the series may have further members that aren't given here. A pair of members is compared in the methods that have both. The methods disagree on it if two put it in opposite orders, each by more than any stated margin, and it's otherwise too close to tell if one is within that margin. Signs are counted likewise. A percentage is null where the mean size is within the margin. Agreement between methods doesn't show that they're right.", "quantities": [{"quantity": "the whole molecule's adsorption energy, in eV", "methods_and_checks": ["Plane-wave PAW DFT on slabs in the DFT code. Learned potentials proposed the structures, r²SCAN+rVV10 converged them, and any other method is a single point on those. Energies have no zero-point terms. The fastest of the searched reactions is taken for each member, by transition-state theory at 250 °C and 10 Pa, so its sort can change along the series. No rate can exceed the gas's collisions with a site. A star marks what is bound to the surface, and an amorphous face is one small patch, whose sites may not be typical. A product can fall back until its by-product leaves, or until a further step uses it up, which is assumed to take a second. An H atom that splits off an arriving molecule on a metal is assumed not to return. This method's transition states missed our check against measurements: r²SCAN+rVV10 put 18 of 19, mostly of small molecules on silicon and metals, lower against the gas than experiments do, and was off by 0.38 eV on average (76% of their mean size, or 3.7 decades in a rate at 250 °C), and rev-vdW-DF2 by 0.30 eV (59%). A second check judged r²SCAN+rVV10's mean errors by pass marks that we fixed beforehand. Its measurements are mostly of small molecules, and its desorptions mostly of weakly bound ones, near 200 K. The 55 free-energy barriers to desorption from metals were 22% off, mostly too high, which passes, but is no better than guessing one value for all (rev-vdW-DF2 was 30% off, mostly too low, and misses). Without Au and Ag r²SCAN+rVV10's error is 32%, which would miss. The 31 on bare oxides and graphite were 18% off, which passes (rev-vdW-DF2 was 29% off, and misses). The 20 prefactors of desorption were 1.5 decades off, mostly too high, which only just passes, but is no better than guessing one value for all. The 16 free-energy barriers to a first reaction on metals were 26% off, mostly too low, which misses (rev-vdW-DF2 was 26% off, mostly too low, and misses). The 14 free-energy barriers to a layer's decomposition on metals were 51% off, mostly too high, which misses, and is no better than guessing one value for all (rev-vdW-DF2 was 50% off, and misses). The worst was four times too high, in a perfect layer that left its fragments no free site, and 3 more layers gave no value. The 10 chances that a precursor reacts at a collision were 4.2 decades off, too high in 8, which misses, and is no better than guessing one value for all (rev-vdW-DF2 was 4.0 decades off, too high in 8, and misses). About half of those references are our estimates from the dose that saturates a face, whereas the calculation is for its best site. The 12 chances that H₂ or CH₄ reacts at a collision with a metal were 1.6 decades off, too high in 12, which passes (rev-vdW-DF2 was 1.0 decades off, too high in 10, and passes). The 43 full layers' densities were 27% off, which misses. On metals the outcome was right for 42 of 43 molecules that react on heating, and 18 of 27 that leave whole, which misses. Another 5 of its slowest cases hadn't ended. No rate was checked for a precursor of Mo, Ru or Hf, on a native oxide, or for any precursor on a layer. These are calculated steps on ideal slabs, and no forecast of whether or where a film grows, even where the methods agree. A rule that we built on such steps called 22 of 50 published cases of selective deposition rightly (44%), where always saying “no selectivity” gets 25."], "members": [{"member": "AlN(0001), with NH₂ on three in four of the top Al atoms and NH₃ on the rest", "note": "The bound molecule comes within 2.6 Å of its periodic image, so its energy includes that contact.", "r²SCAN+rVV10": -1.41, "rev-vdW-DF2": -1.14, "optB88-vdW": -1.63, "HSE06-D3(BJ)": -1.43, "ωB97M-V": -1.57}, {"member": "Cu₂O(100) with 5.6 bridging OH per nm² (a model of copper's native oxide)", "note": "The bound molecule comes within 2.5 Å of its periodic image, so its energy includes that contact. The face has rearranged under the bound molecule, in that 1 of its Cu–O bonds parted. The binding includes that, and no barrier to it was searched for.", "r²SCAN+rVV10": -1.95, "rev-vdW-DF2": -1.35, "optB88-vdW": -1.81, "HSE06-D3(BJ)": -1.74}, {"member": "Si(100)-(2×1), with one H on each dimer atom", "note": "Its cell is the wider one. Our H-terminated Si(100) is taken to keep all its H, but a dimer's loss of H₂ costs only 2.2 eV on average in r²SCAN+rVV10. So a hot face has some bare dimers, whose reactions are left out, and can outweigh those that are given.", "r²SCAN+rVV10": -0.75, "rev-vdW-DF2": -0.73, "optB88-vdW": -1.04, "HSE06-D3(BJ)": -0.94, "ωB97M-V": -0.92}, {"member": "a disordered RuO₂ layer on Ru(0001), with 3.8 OH per nm² (a model of ruthenium's native oxide)", "note": "The face has rearranged under the bound molecule, in that 1 of its Ru–O bonds parted. The binding includes that, and no barrier to it was searched for. In r²SCAN+rVV10 the sizes of the face's moments grow by 4 μB in all under the bound molecule, and the binding includes that change.", "r²SCAN+rVV10": -3.04, "rev-vdW-DF2": -2.25, "optB88-vdW": -2.76}, {"member": "amorphous Al₂O₃ with 7.2 OH per nm²", "note": "Its cell is the wider one. One of the face's protons moved to, or well towards, another atom under the bound molecule. The binding includes that, and no barrier to it was searched for.", "r²SCAN+rVV10": -2.81, "rev-vdW-DF2": -2.32, "optB88-vdW": -2.82, "HSE06-D3(BJ)": -2.76, "ωB97M-V": -2.98}, {"member": "amorphous HfO₂ with 6.7 OH per nm²", "note": "Its cell is the wider one.", "r²SCAN+rVV10": -3.46, "rev-vdW-DF2": -2.86, "optB88-vdW": -3.36, "HSE06-D3(BJ)": -3.51, "ωB97M-V": -3.6}, {"member": "amorphous MoO₃ with 4.1 OH per nm² (a model of molybdenum's native oxide)", "note": "The face has rearranged under the bound molecule, in that 1 of its Mo–O bonds parted. The binding includes that, and no barrier to it was searched for. D3's coefficients for Mo switch near these structures, by a step of about 0.18 eV for each such atom, so HSE06-D3(BJ)'s values are less sure.", "r²SCAN+rVV10": -2.01, "rev-vdW-DF2": -1.7, "optB88-vdW": -2.23, "HSE06-D3(BJ)": -1.85}, {"member": "amorphous Si₃N₄ with 4.3 NH₂ and 4.3 NH per nm²", "note": "Its cell is the wider one.", "r²SCAN+rVV10": -2.09, "rev-vdW-DF2": -1.73, "optB88-vdW": -2.18, "HSE06-D3(BJ)": -2.15, "ωB97M-V": -2.31}, {"member": "amorphous Ta₂O₅ with 4.7 OH per nm²", "note": "The bound molecule has a bond far longer than in the gas (Hf–O, by 21%), so it's only loosely called whole.", "r²SCAN+rVV10": -3.01, "rev-vdW-DF2": -2.37, "optB88-vdW": -2.99, "HSE06-D3(BJ)": -2.86, "ωB97M-V": -3.23}, {"member": "amorphous TiO₂ with 4.1 OH per nm²", "r²SCAN+rVV10": -3.03, "rev-vdW-DF2": -2.46, "optB88-vdW": -3.02, "HSE06-D3(BJ)": -2.99, "ωB97M-V": -3.09}, {"member": "amorphous WO₃ with 4.1 OH per nm² (a model of tungsten's native oxide)", "note": "D3's coefficients for W switch near these structures, by a step of about 0.13 eV for each such atom, so HSE06-D3(BJ)'s values are less sure.", "r²SCAN+rVV10": -2.45, "rev-vdW-DF2": -1.96, "optB88-vdW": -2.53, "HSE06-D3(BJ)": -1.94, "ωB97M-V": -2.44}, {"member": "bare C54-TiSi₂(001)", "note": "The face has rearranged under the bound molecule, in that 3 of its Si–Si bonds parted. The binding includes that, and no barrier to it was searched for.", "r²SCAN+rVV10": -4.17, "rev-vdW-DF2": -3.83, "optB88-vdW": -4.07}, {"member": "bare Co(0001)", "note": "Its cell is the wider one.", "r²SCAN+rVV10": -2.63, "rev-vdW-DF2": -1.96, "optB88-vdW": -2.24}, {"member": "bare Cu(111)", "note": "Its cell is the wider one.", "r²SCAN+rVV10": -1.99, "rev-vdW-DF2": -1.39, "optB88-vdW": -1.7}, {"member": "bare Mo(110)", "note": "Its cell is the wider one.", "r²SCAN+rVV10": -3.72, "rev-vdW-DF2": -3.17, "optB88-vdW": -3.37}, {"member": "bare Pt(111)", "note": "Its cell is the wider one.", "r²SCAN+rVV10": -3.03, "rev-vdW-DF2": -2.28, "optB88-vdW": -2.58}, {"member": "bare Ru(0001)", "note": "Its cell is the wider one.", "r²SCAN+rVV10": -3.5, "rev-vdW-DF2": -2.71, "optB88-vdW": -2.9}, {"member": "bare TiN(100)", "note": "Its cell is the wider one.", "r²SCAN+rVV10": -4.1, "rev-vdW-DF2": -3.4, "optB88-vdW": -3.85}, {"member": "bare W(110)", "note": "Its cell is the wider one.", "r²SCAN+rVV10": -4.01, "rev-vdW-DF2": -3.39, "optB88-vdW": -3.57}, {"member": "bare cubic TaN(100), distorted", "note": "Our TaN(100) has only three planes, which may be too few. ", "r²SCAN+rVV10": -4.91, "rev-vdW-DF2": -4.08, "optB88-vdW": -4.5}, {"member": "methylated amorphous SiO₂ (a model of SiOCH), with 2.8 Si–CH₃ and 1.4 OH per nm²", "r²SCAN+rVV10": -1.43, "rev-vdW-DF2": -1.19, "optB88-vdW": -1.68, "HSE06-D3(BJ)": -1.48, "ωB97M-V": -1.57}, {"member": "wurtzite CoO(0001) with 5.7 bridging OH per nm² (a model of cobalt's native oxide)", "note": "The face has rearranged under the bound molecule, in that 2 of its Co–O bonds parted. The binding includes that, and no barrier to it was searched for. On the cobalt oxide, rev-vdW-DF2 and optB88-vdW nearly close the slab's gap (to 0.1 and 0.2 eV, against 0.9 in r²SCAN+rVV10 and 2.6 in HSE06-D3(BJ)), so their values there deserve less trust. For two layers' loss by heat they put the products 0.4 to 1.1 eV (18 to 36%) below r²SCAN+rVV10's, where HSE06-D3(BJ) put them 0.3 eV above.", "r²SCAN+rVV10": -3.03, "rev-vdW-DF2": -2.41, "optB88-vdW": -2.91, "HSE06-D3(BJ)": -2.81}, {"member": "β-Si₃N₄(0001) with 6.0 OH and 6.0 NH per nm²", "r²SCAN+rVV10": -1.71, "rev-vdW-DF2": -1.41, "optB88-vdW": -1.86, "HSE06-D3(BJ)": -1.66, "ωB97M-V": -1.81}]}, {"quantity": "the energy of the fastest reaction's top, from the reactants, in eV", "methods_and_checks": ["Plane-wave PAW DFT on slabs in the DFT code. Learned potentials proposed the structures, r²SCAN+rVV10 converged them, and any other method is a single point on those. Energies have no zero-point terms. The fastest of the searched reactions is taken for each member, by transition-state theory at 250 °C and 10 Pa, so its sort can change along the series. No rate can exceed the gas's collisions with a site. A star marks what is bound to the surface, and an amorphous face is one small patch, whose sites may not be typical. A product can fall back until its by-product leaves, or until a further step uses it up, which is assumed to take a second. An H atom that splits off an arriving molecule on a metal is assumed not to return. This method's transition states missed our check against measurements: r²SCAN+rVV10 put 18 of 19, mostly of small molecules on silicon and metals, lower against the gas than experiments do, and was off by 0.38 eV on average (76% of their mean size, or 3.7 decades in a rate at 250 °C), and rev-vdW-DF2 by 0.30 eV (59%). A second check judged r²SCAN+rVV10's mean errors by pass marks that we fixed beforehand. Its measurements are mostly of small molecules, and its desorptions mostly of weakly bound ones, near 200 K. The 55 free-energy barriers to desorption from metals were 22% off, mostly too high, which passes, but is no better than guessing one value for all (rev-vdW-DF2 was 30% off, mostly too low, and misses). Without Au and Ag r²SCAN+rVV10's error is 32%, which would miss. The 31 on bare oxides and graphite were 18% off, which passes (rev-vdW-DF2 was 29% off, and misses). The 20 prefactors of desorption were 1.5 decades off, mostly too high, which only just passes, but is no better than guessing one value for all. The 16 free-energy barriers to a first reaction on metals were 26% off, mostly too low, which misses (rev-vdW-DF2 was 26% off, mostly too low, and misses). The 14 free-energy barriers to a layer's decomposition on metals were 51% off, mostly too high, which misses, and is no better than guessing one value for all (rev-vdW-DF2 was 50% off, and misses). The worst was four times too high, in a perfect layer that left its fragments no free site, and 3 more layers gave no value. The 10 chances that a precursor reacts at a collision were 4.2 decades off, too high in 8, which misses, and is no better than guessing one value for all (rev-vdW-DF2 was 4.0 decades off, too high in 8, and misses). About half of those references are our estimates from the dose that saturates a face, whereas the calculation is for its best site. The 12 chances that H₂ or CH₄ reacts at a collision with a metal were 1.6 decades off, too high in 12, which passes (rev-vdW-DF2 was 1.0 decades off, too high in 10, and passes). The 43 full layers' densities were 27% off, which misses. On metals the outcome was right for 42 of 43 molecules that react on heating, and 18 of 27 that leave whole, which misses. Another 5 of its slowest cases hadn't ended. No rate was checked for a precursor of Mo, Ru or Hf, on a native oxide, or for any precursor on a layer. These are calculated steps on ideal slabs, and no forecast of whether or where a film grows, even where the methods agree. A rule that we built on such steps called 22 of 50 published cases of selective deposition rightly (44%), where always saying “no selectivity” gets 25."], "members": [{"member": "AlN(0001), with NH₂ on three in four of the top Al atoms and NH₃ on the rest", "note": "N–H* + Hf(OiPr)₄ → N–Hf(OiPr)₃* + iPrOH. Another proposed path, which might be lower, came to nothing in DFT. The bound molecule comes within 2.6 Å of its periodic image, so its energy includes that contact.", "r²SCAN+rVV10": -0.48, "rev-vdW-DF2": -0.13, "optB88-vdW": -0.66, "HSE06-D3(BJ)": -0.48, "ωB97M-V": -0.66}, {"member": "Cu₂O(100) with 5.6 bridging OH per nm² (a model of copper's native oxide)", "note": "O–H* + Hf(OiPr)₄ → O–Hf(OiPr)₃* + iPrOH. In r²SCAN+rVV10 its products lie 0.47 eV above that top, which can matter more to its rate. The bound molecule comes within 2.5 Å of its periodic image, so its energy includes that contact. The face has rearranged under the bound molecule, in that 1 of its Cu–O bonds parted. The binding includes that, and no barrier to it was searched for.", "r²SCAN+rVV10": -1.63, "rev-vdW-DF2": -1.25, "optB88-vdW": -1.66, "HSE06-D3(BJ)": -1.72}, {"member": "Si(100)-(2×1), with one H on each dimer atom", "note": "Si–H* + Hf(OiPr)₄ → Si–OiPr* + HfH(OiPr)₃. In r²SCAN+rVV10 its products lie 0.53 eV above that top, which can matter more to its rate. Its cell is the wider one. Our H-terminated Si(100) is taken to keep all its H, but a dimer's loss of H₂ costs only 2.2 eV on average in r²SCAN+rVV10. So a hot face has some bare dimers, whose reactions are left out, and can outweigh those that are given.", "r²SCAN+rVV10": 0.16, "rev-vdW-DF2": 0.18, "optB88-vdW": -0.11, "HSE06-D3(BJ)": 0.05, "ωB97M-V": 0.06}, {"member": "a disordered RuO₂ layer on Ru(0001), with 3.8 OH per nm² (a model of ruthenium's native oxide)", "note": "O–H* + Hf(OiPr)₄ → O–Hf(OiPr)₃* + iPrOH. A path with no barrier was found. The face has rearranged under the bound molecule, in that 1 of its Ru–O bonds parted. The binding includes that, and no barrier to it was searched for. In r²SCAN+rVV10 the sizes of the face's moments grow by 4 μB in all under the bound molecule, and the binding includes that change."}, {"member": "amorphous Al₂O₃ with 7.2 OH per nm²", "note": "O–H* + Hf(OiPr)₄ → O–Hf(OiPr)₃* + iPrOH. Its top is that of an earlier step, on the one way that DFT traced back from its path's start, and another way might be lower. In r²SCAN+rVV10 its products lie 0.24 eV above that top, which can matter more to its rate. Its cell is the wider one. One of the face's protons moved to, or well towards, another atom under the bound molecule. The binding includes that, and no barrier to it was searched for.", "r²SCAN+rVV10": -2.37, "rev-vdW-DF2": -2.02, "optB88-vdW": -2.44, "HSE06-D3(BJ)": -2.3, "ωB97M-V": -2.36}, {"member": "amorphous HfO₂ with 6.7 OH per nm²", "note": "O–H* + Hf(OiPr)₄ → O–Hf(OiPr)₃* + iPrOH. In r²SCAN+rVV10 its products lie 0.74 eV above that top, which can matter more to its rate. Its cell is the wider one.", "r²SCAN+rVV10": -2.68, "rev-vdW-DF2": -2.12, "optB88-vdW": -2.59, "HSE06-D3(BJ)": -2.7, "ωB97M-V": -2.74}, {"member": "amorphous MoO₃ with 4.1 OH per nm² (a model of molybdenum's native oxide)", "note": "O–H* + Hf(OiPr)₄ → O–Hf(OiPr)₃* + iPrOH. A path with no barrier was found. The face has rearranged under the bound molecule, in that 1 of its Mo–O bonds parted. The binding includes that, and no barrier to it was searched for. D3's coefficients for Mo switch near these structures, by a step of about 0.18 eV for each such atom, so HSE06-D3(BJ)'s values are less sure."}, {"member": "amorphous Si₃N₄ with 4.3 NH₂ and 4.3 NH per nm²", "note": "N–H* + Hf(OiPr)₄ → N–Hf(OiPr)₃* + iPrOH. In r²SCAN+rVV10 its products lie 0.60 eV above that top, which can matter more to its rate. Its cell is the wider one.", "r²SCAN+rVV10": -1.19, "rev-vdW-DF2": -0.87, "optB88-vdW": -1.27, "HSE06-D3(BJ)": -1.22, "ωB97M-V": -1.22}, {"member": "amorphous Ta₂O₅ with 4.7 OH per nm²", "note": "O–H* + Hf(OiPr)₄ → O–Hf(OiPr)₃* + iPrOH. A path with no barrier was found. The bound molecule has a bond far longer than in the gas (Hf–O, by 21%), so it's only loosely called whole."}, {"member": "amorphous TiO₂ with 4.1 OH per nm²", "note": "O–H* + Hf(OiPr)₄ → O–Hf(OiPr)₃* + iPrOH. A path with no barrier was found. A neighbouring proton served, and at the path's end its group hasn't got the reacting group's own in return. "}, {"member": "amorphous WO₃ with 4.1 OH per nm² (a model of tungsten's native oxide)", "note": "O–H* + Hf(OiPr)₄ → O–Hf(OiPr)₃* + iPrOH. A path with no barrier was found. Bonds other than its own changed too, and the energies include that. D3's coefficients for W switch near these structures, by a step of about 0.13 eV for each such atom, so HSE06-D3(BJ)'s values are less sure."}, {"member": "bare C54-TiSi₂(001)", "note": "Hf(OiPr)₄ → C₁₂H₂₇HfO₄* + H*, by C–H scission. The face has rearranged under the bound molecule, in that 3 of its Si–Si bonds parted. The binding includes that, and no barrier to it was searched for.", "r²SCAN+rVV10": -3.08, "rev-vdW-DF2": -2.77, "optB88-vdW": -2.96}, {"member": "bare Co(0001)", "note": "Hf(OiPr)₄ → C₁₂H₂₇HfO₄* + H*, by C–H scission. Its cell is the wider one.", "r²SCAN+rVV10": -1.74, "rev-vdW-DF2": -1.16, "optB88-vdW": -1.41}, {"member": "bare Cu(111)", "note": "Hf(OiPr)₄ → C₁₂H₂₇HfO₄* + H*, by C–H scission. Its cell is the wider one.", "r²SCAN+rVV10": -1.02, "rev-vdW-DF2": -0.4, "optB88-vdW": -0.69}, {"member": "bare Mo(110)", "note": "Hf(OiPr)₄ → C₁₂H₂₇HfO₄* + H*, by C–H scission. Its cell is the wider one.", "r²SCAN+rVV10": -3.09, "rev-vdW-DF2": -2.56, "optB88-vdW": -2.68}, {"member": "bare Pt(111)", "note": "Hf(OiPr)₄ → C₁₂H₂₇HfO₄* + H*, by C–H scission. Its cell is the wider one.", "r²SCAN+rVV10": -2.6, "rev-vdW-DF2": -1.91, "optB88-vdW": -2.18}, {"member": "bare Ru(0001)", "note": "Hf(OiPr)₄ → C₁₂H₂₇HfO₄* + H*, by C–H scission. Its cell is the wider one.", "r²SCAN+rVV10": -2.8, "rev-vdW-DF2": -2.05, "optB88-vdW": -2.13}, {"member": "bare TiN(100)", "note": "Hf(OiPr)₄ → C₁₂H₂₇HfO₄* + H*, by C–H scission, on the face's metal atoms. Another reaction is quicker, but mostly turns back (Hf(OiPr)₄ → C₁₂H₂₇HfO₄* + H*, by C–H scission, with the H going to the face's N). Its cell is the wider one.", "rev-vdW-DF2": -1.57, "optB88-vdW": -2.0}, {"member": "bare W(110)", "note": "Hf(OiPr)₄ → C₁₂H₂₇HfO₄* + H*, by C–H scission. Its cell is the wider one.", "r²SCAN+rVV10": -3.35, "rev-vdW-DF2": -2.77, "optB88-vdW": -2.87}, {"member": "bare cubic TaN(100), distorted", "note": "Hf(OiPr)₄ → C₁₂H₂₇HfO₄* + H*, by C–H scission, on the face's metal atoms. Our TaN(100) has only three planes, which may be too few. ", "r²SCAN+rVV10": -3.6, "rev-vdW-DF2": -2.96, "optB88-vdW": -3.28}, {"member": "methylated amorphous SiO₂ (a model of SiOCH), with 2.8 Si–CH₃ and 1.4 OH per nm²", "note": "O–H* + Hf(OiPr)₄ → O–Hf(OiPr)₃* + iPrOH. In r²SCAN+rVV10 its products lie 0.43 eV above that top, which can matter more to its rate.", "r²SCAN+rVV10": -1.19, "rev-vdW-DF2": -1.01, "optB88-vdW": -1.54, "HSE06-D3(BJ)": -1.25, "ωB97M-V": -1.25}, {"member": "wurtzite CoO(0001) with 5.7 bridging OH per nm² (a model of cobalt's native oxide)", "note": "O–H* + Hf(OiPr)₄ → O–Hf(OiPr)₃* + iPrOH. In r²SCAN+rVV10 its products lie 0.46 eV above that top, which can matter more to its rate. The face has rearranged under the bound molecule, in that 2 of its Co–O bonds parted. The binding includes that, and no barrier to it was searched for. On the cobalt oxide, rev-vdW-DF2 and optB88-vdW nearly close the slab's gap (to 0.1 and 0.2 eV, against 0.9 in r²SCAN+rVV10 and 2.6 in HSE06-D3(BJ)), so their values there deserve less trust. For two layers' loss by heat they put the products 0.4 to 1.1 eV (18 to 36%) below r²SCAN+rVV10's, where HSE06-D3(BJ) put them 0.3 eV above.", "r²SCAN+rVV10": -2.53, "rev-vdW-DF2": -1.97, "optB88-vdW": -2.44, "HSE06-D3(BJ)": -2.31}, {"member": "β-Si₃N₄(0001) with 6.0 OH and 6.0 NH per nm²", "note": "O–H* + Hf(OiPr)₄ → O–Hf(OiPr)₃* + iPrOH. In r²SCAN+rVV10 its products lie 0.52 eV above that top, which can matter more to its rate.", "rev-vdW-DF2": -1.03, "optB88-vdW": -1.47, "HSE06-D3(BJ)": -1.26, "ωB97M-V": -1.36}]}, {"quantity": "the fastest reaction's barrier from the bound molecule, in eV", "methods_and_checks": ["Plane-wave PAW DFT on slabs in the DFT code. Learned potentials proposed the structures, r²SCAN+rVV10 converged them, and any other method is a single point on those. Energies have no zero-point terms. The fastest of the searched reactions is taken for each member, by transition-state theory at 250 °C and 10 Pa, so its sort can change along the series. No rate can exceed the gas's collisions with a site. A star marks what is bound to the surface, and an amorphous face is one small patch, whose sites may not be typical. A product can fall back until its by-product leaves, or until a further step uses it up, which is assumed to take a second. An H atom that splits off an arriving molecule on a metal is assumed not to return. This method's transition states missed our check against measurements: r²SCAN+rVV10 put 18 of 19, mostly of small molecules on silicon and metals, lower against the gas than experiments do, and was off by 0.38 eV on average (76% of their mean size, or 3.7 decades in a rate at 250 °C), and rev-vdW-DF2 by 0.30 eV (59%). A second check judged r²SCAN+rVV10's mean errors by pass marks that we fixed beforehand. Its measurements are mostly of small molecules, and its desorptions mostly of weakly bound ones, near 200 K. The 55 free-energy barriers to desorption from metals were 22% off, mostly too high, which passes, but is no better than guessing one value for all (rev-vdW-DF2 was 30% off, mostly too low, and misses). Without Au and Ag r²SCAN+rVV10's error is 32%, which would miss. The 31 on bare oxides and graphite were 18% off, which passes (rev-vdW-DF2 was 29% off, and misses). The 20 prefactors of desorption were 1.5 decades off, mostly too high, which only just passes, but is no better than guessing one value for all. The 16 free-energy barriers to a first reaction on metals were 26% off, mostly too low, which misses (rev-vdW-DF2 was 26% off, mostly too low, and misses). The 14 free-energy barriers to a layer's decomposition on metals were 51% off, mostly too high, which misses, and is no better than guessing one value for all (rev-vdW-DF2 was 50% off, and misses). The worst was four times too high, in a perfect layer that left its fragments no free site, and 3 more layers gave no value. The 10 chances that a precursor reacts at a collision were 4.2 decades off, too high in 8, which misses, and is no better than guessing one value for all (rev-vdW-DF2 was 4.0 decades off, too high in 8, and misses). About half of those references are our estimates from the dose that saturates a face, whereas the calculation is for its best site. The 12 chances that H₂ or CH₄ reacts at a collision with a metal were 1.6 decades off, too high in 12, which passes (rev-vdW-DF2 was 1.0 decades off, too high in 10, and passes). The 43 full layers' densities were 27% off, which misses. On metals the outcome was right for 42 of 43 molecules that react on heating, and 18 of 27 that leave whole, which misses. Another 5 of its slowest cases hadn't ended. No rate was checked for a precursor of Mo, Ru or Hf, on a native oxide, or for any precursor on a layer. These are calculated steps on ideal slabs, and no forecast of whether or where a film grows, even where the methods agree. A rule that we built on such steps called 22 of 50 published cases of selective deposition rightly (44%), where always saying “no selectivity” gets 25."], "members": [{"member": "AlN(0001), with NH₂ on three in four of the top Al atoms and NH₃ on the rest", "note": "N–H* + Hf(OiPr)₄ → N–Hf(OiPr)₃* + iPrOH. Another proposed path, which might be lower, came to nothing in DFT. The bound molecule comes within 2.6 Å of its periodic image, so its energy includes that contact.", "r²SCAN+rVV10": 0.93, "rev-vdW-DF2": 1.0, "optB88-vdW": 0.96, "HSE06-D3(BJ)": 0.95, "ωB97M-V": 0.91}, {"member": "Cu₂O(100) with 5.6 bridging OH per nm² (a model of copper's native oxide)", "note": "O–H* + Hf(OiPr)₄ → O–Hf(OiPr)₃* + iPrOH. In r²SCAN+rVV10 its products lie 0.47 eV above that top, which can matter more to its rate. The bound molecule comes within 2.5 Å of its periodic image, so its energy includes that contact. The face has rearranged under the bound molecule, in that 1 of its Cu–O bonds parted. The binding includes that, and no barrier to it was searched for.", "r²SCAN+rVV10": 0.32, "rev-vdW-DF2": 0.1, "optB88-vdW": 0.15, "HSE06-D3(BJ)": 0.02}, {"member": "Si(100)-(2×1), with one H on each dimer atom", "note": "Si–H* + Hf(OiPr)₄ → Si–OiPr* + HfH(OiPr)₃. In r²SCAN+rVV10 its products lie 0.53 eV above that top, which can matter more to its rate. Its cell is the wider one. Our H-terminated Si(100) is taken to keep all its H, but a dimer's loss of H₂ costs only 2.2 eV on average in r²SCAN+rVV10. So a hot face has some bare dimers, whose reactions are left out, and can outweigh those that are given.", "r²SCAN+rVV10": 0.91, "rev-vdW-DF2": 0.91, "optB88-vdW": 0.92, "HSE06-D3(BJ)": 0.99, "ωB97M-V": 0.98}, {"member": "amorphous Al₂O₃ with 7.2 OH per nm²", "note": "O–H* + Hf(OiPr)₄ → O–Hf(OiPr)₃* + iPrOH. Its top is that of an earlier step, on the one way that DFT traced back from its path's start, and another way might be lower. In r²SCAN+rVV10 its products lie 0.24 eV above that top, which can matter more to its rate. Its cell is the wider one. One of the face's protons moved to, or well towards, another atom under the bound molecule. The binding includes that, and no barrier to it was searched for.", "r²SCAN+rVV10": 0.44, "rev-vdW-DF2": 0.3, "optB88-vdW": 0.38, "HSE06-D3(BJ)": 0.45, "ωB97M-V": 0.62}, {"member": "amorphous HfO₂ with 6.7 OH per nm²", "note": "O–H* + Hf(OiPr)₄ → O–Hf(OiPr)₃* + iPrOH. In r²SCAN+rVV10 its products lie 0.74 eV above that top, which can matter more to its rate. Its cell is the wider one.", "r²SCAN+rVV10": 0.78, "rev-vdW-DF2": 0.74, "optB88-vdW": 0.77, "HSE06-D3(BJ)": 0.81, "ωB97M-V": 0.86}, {"member": "amorphous Si₃N₄ with 4.3 NH₂ and 4.3 NH per nm²", "note": "N–H* + Hf(OiPr)₄ → N–Hf(OiPr)₃* + iPrOH. In r²SCAN+rVV10 its products lie 0.60 eV above that top, which can matter more to its rate. Its cell is the wider one.", "r²SCAN+rVV10": 0.91, "rev-vdW-DF2": 0.85, "optB88-vdW": 0.91, "HSE06-D3(BJ)": 0.93, "ωB97M-V": 1.09}, {"member": "bare C54-TiSi₂(001)", "note": "Hf(OiPr)₄ → C₁₂H₂₇HfO₄* + H*, by C–H scission. The face has rearranged under the bound molecule, in that 3 of its Si–Si bonds parted. The binding includes that, and no barrier to it was searched for.", "r²SCAN+rVV10": 1.1, "rev-vdW-DF2": 1.06, "optB88-vdW": 1.11}, {"member": "bare Co(0001)", "note": "Hf(OiPr)₄ → C₁₂H₂₇HfO₄* + H*, by C–H scission. Its cell is the wider one.", "r²SCAN+rVV10": 0.89, "rev-vdW-DF2": 0.79, "optB88-vdW": 0.84}, {"member": "bare Cu(111)", "note": "Hf(OiPr)₄ → C₁₂H₂₇HfO₄* + H*, by C–H scission. Its cell is the wider one.", "r²SCAN+rVV10": 0.97, "rev-vdW-DF2": 0.99, "optB88-vdW": 1.01}, {"member": "bare Mo(110)", "note": "Hf(OiPr)₄ → C₁₂H₂₇HfO₄* + H*, by C–H scission. Its cell is the wider one.", "r²SCAN+rVV10": 0.63, "rev-vdW-DF2": 0.6, "optB88-vdW": 0.69}, {"member": "bare Pt(111)", "note": "Hf(OiPr)₄ → C₁₂H₂₇HfO₄* + H*, by C–H scission. Its cell is the wider one.", "r²SCAN+rVV10": 0.44, "rev-vdW-DF2": 0.37, "optB88-vdW": 0.41}, {"member": "bare Ru(0001)", "note": "Hf(OiPr)₄ → C₁₂H₂₇HfO₄* + H*, by C–H scission. Its cell is the wider one.", "r²SCAN+rVV10": 0.7, "rev-vdW-DF2": 0.66, "optB88-vdW": 0.77}, {"member": "bare TiN(100)", "note": "Hf(OiPr)₄ → C₁₂H₂₇HfO₄* + H*, by C–H scission, on the face's metal atoms. Another reaction is quicker, but mostly turns back (Hf(OiPr)₄ → C₁₂H₂₇HfO₄* + H*, by C–H scission, with the H going to the face's N). Its cell is the wider one.", "optB88-vdW": 1.85}, {"member": "bare W(110)", "note": "Hf(OiPr)₄ → C₁₂H₂₇HfO₄* + H*, by C–H scission. Its cell is the wider one.", "r²SCAN+rVV10": 0.65, "rev-vdW-DF2": 0.62, "optB88-vdW": 0.7}, {"member": "bare cubic TaN(100), distorted", "note": "Hf(OiPr)₄ → C₁₂H₂₇HfO₄* + H*, by C–H scission, on the face's metal atoms. Our TaN(100) has only three planes, which may be too few. ", "r²SCAN+rVV10": 1.31, "rev-vdW-DF2": 1.12, "optB88-vdW": 1.22}, {"member": "methylated amorphous SiO₂ (a model of SiOCH), with 2.8 Si–CH₃ and 1.4 OH per nm²", "note": "O–H* + Hf(OiPr)₄ → O–Hf(OiPr)₃* + iPrOH. In r²SCAN+rVV10 its products lie 0.43 eV above that top, which can matter more to its rate.", "r²SCAN+rVV10": 0.24, "rev-vdW-DF2": 0.18, "optB88-vdW": 0.14, "HSE06-D3(BJ)": 0.24, "ωB97M-V": 0.32}, {"member": "wurtzite CoO(0001) with 5.7 bridging OH per nm² (a model of cobalt's native oxide)", "note": "O–H* + Hf(OiPr)₄ → O–Hf(OiPr)₃* + iPrOH. In r²SCAN+rVV10 its products lie 0.46 eV above that top, which can matter more to its rate. The face has rearranged under the bound molecule, in that 2 of its Co–O bonds parted. The binding includes that, and no barrier to it was searched for. On the cobalt oxide, rev-vdW-DF2 and optB88-vdW nearly close the slab's gap (to 0.1 and 0.2 eV, against 0.9 in r²SCAN+rVV10 and 2.6 in HSE06-D3(BJ)), so their values there deserve less trust. For two layers' loss by heat they put the products 0.4 to 1.1 eV (18 to 36%) below r²SCAN+rVV10's, where HSE06-D3(BJ) put them 0.3 eV above.", "r²SCAN+rVV10": 0.5, "rev-vdW-DF2": 0.44, "optB88-vdW": 0.47, "HSE06-D3(BJ)": 0.5}, {"member": "β-Si₃N₄(0001) with 6.0 OH and 6.0 NH per nm²", "note": "O–H* + Hf(OiPr)₄ → O–Hf(OiPr)₃* + iPrOH. In r²SCAN+rVV10 its products lie 0.52 eV above that top, which can matter more to its rate.", "r²SCAN+rVV10": 0.39, "rev-vdW-DF2": 0.38, "optB88-vdW": 0.39, "HSE06-D3(BJ)": 0.4, "ωB97M-V": 0.45}]}, {"quantity": "the fastest reaction's effective free-energy barrier G at 250 °C and 10 Pa, in eV, such that its rate for a site is (kT/h) exp(−G/kT)", "methods_and_checks": ["Plane-wave PAW DFT on slabs in the DFT code. Learned potentials proposed the structures, r²SCAN+rVV10 converged them, and any other method is a single point on those. Energies have no zero-point terms. The fastest of the searched reactions is taken for each member, by transition-state theory at 250 °C and 10 Pa, so its sort can change along the series. No rate can exceed the gas's collisions with a site. A star marks what is bound to the surface, and an amorphous face is one small patch, whose sites may not be typical. A product can fall back until its by-product leaves, or until a further step uses it up, which is assumed to take a second. An H atom that splits off an arriving molecule on a metal is assumed not to return. This method's transition states missed our check against measurements: r²SCAN+rVV10 put 18 of 19, mostly of small molecules on silicon and metals, lower against the gas than experiments do, and was off by 0.38 eV on average (76% of their mean size, or 3.7 decades in a rate at 250 °C), and rev-vdW-DF2 by 0.30 eV (59%). A second check judged r²SCAN+rVV10's mean errors by pass marks that we fixed beforehand. Its measurements are mostly of small molecules, and its desorptions mostly of weakly bound ones, near 200 K. The 55 free-energy barriers to desorption from metals were 22% off, mostly too high, which passes, but is no better than guessing one value for all (rev-vdW-DF2 was 30% off, mostly too low, and misses). Without Au and Ag r²SCAN+rVV10's error is 32%, which would miss. The 31 on bare oxides and graphite were 18% off, which passes (rev-vdW-DF2 was 29% off, and misses). The 20 prefactors of desorption were 1.5 decades off, mostly too high, which only just passes, but is no better than guessing one value for all. The 16 free-energy barriers to a first reaction on metals were 26% off, mostly too low, which misses (rev-vdW-DF2 was 26% off, mostly too low, and misses). The 14 free-energy barriers to a layer's decomposition on metals were 51% off, mostly too high, which misses, and is no better than guessing one value for all (rev-vdW-DF2 was 50% off, and misses). The worst was four times too high, in a perfect layer that left its fragments no free site, and 3 more layers gave no value. The 10 chances that a precursor reacts at a collision were 4.2 decades off, too high in 8, which misses, and is no better than guessing one value for all (rev-vdW-DF2 was 4.0 decades off, too high in 8, and misses). About half of those references are our estimates from the dose that saturates a face, whereas the calculation is for its best site. The 12 chances that H₂ or CH₄ reacts at a collision with a metal were 1.6 decades off, too high in 12, which passes (rev-vdW-DF2 was 1.0 decades off, too high in 10, and passes). The 43 full layers' densities were 27% off, which misses. On metals the outcome was right for 42 of 43 molecules that react on heating, and 18 of 27 that leave whole, which misses. Another 5 of its slowest cases hadn't ended. No rate was checked for a precursor of Mo, Ru or Hf, on a native oxide, or for any precursor on a layer. These are calculated steps on ideal slabs, and no forecast of whether or where a film grows, even where the methods agree. A rule that we built on such steps called 22 of 50 published cases of selective deposition rightly (44%), where always saying “no selectivity” gets 25."], "members": [{"member": "AlN(0001), with NH₂ on three in four of the top Al atoms and NH₃ on the rest", "note": "N–H* + Hf(OiPr)₄ → N–Hf(OiPr)₃* + iPrOH. Another proposed path, which might be lower, came to nothing in DFT. In r²SCAN+rVV10 that rate is 10^-1.5 s⁻¹. The bound molecule comes within 2.6 Å of its periodic image, so its energy includes that contact.", "r²SCAN+rVV10": 1.51, "rev-vdW-DF2": 1.85, "HSE06-D3(BJ)": 1.5}, {"member": "Cu₂O(100) with 5.6 bridging OH per nm² (a model of copper's native oxide)", "note": "O–H* + Hf(OiPr)₄ → O–Hf(OiPr)₃* + iPrOH. In r²SCAN+rVV10 its products lie 0.47 eV above that top, which can matter more to its rate. In r²SCAN+rVV10 that rate is 10^4.1 s⁻¹. The bound molecule comes within 2.5 Å of its periodic image, so its energy includes that contact. The face has rearranged under the bound molecule, in that 1 of its Cu–O bonds parted. The binding includes that, and no barrier to it was searched for.", "r²SCAN+rVV10": 0.93, "rev-vdW-DF2": 0.93, "optB88-vdW": 0.93, "HSE06-D3(BJ)": 0.93}, {"member": "Si(100)-(2×1), with one H on each dimer atom", "note": "Si–H* + Hf(OiPr)₄ → Si–OiPr* + HfH(OiPr)₃. In r²SCAN+rVV10 its products lie 0.53 eV above that top, which can matter more to its rate. In r²SCAN+rVV10 that rate is 10^-6.0 s⁻¹. Its cell is the wider one. Our H-terminated Si(100) is taken to keep all its H, but a dimer's loss of H₂ costs only 2.2 eV on average in r²SCAN+rVV10. So a hot face has some bare dimers, whose reactions are left out, and can outweigh those that are given.", "r²SCAN+rVV10": 1.98, "rev-vdW-DF2": 2.01, "optB88-vdW": 1.71, "HSE06-D3(BJ)": 1.88, "ωB97M-V": 1.89}, {"member": "a disordered RuO₂ layer on Ru(0001), with 3.8 OH per nm² (a model of ruthenium's native oxide)", "note": "O–H* + Hf(OiPr)₄ → O–Hf(OiPr)₃* + iPrOH. A path with no barrier was found. In r²SCAN+rVV10 that rate is 10^4.0 s⁻¹. Even unreacted, the molecule stays bound for over a second. The face has rearranged under the bound molecule, in that 1 of its Ru–O bonds parted. The binding includes that, and no barrier to it was searched for. In r²SCAN+rVV10 the sizes of the face's moments grow by 4 μB in all under the bound molecule, and the binding includes that change.", "r²SCAN+rVV10": 0.93, "rev-vdW-DF2": 0.93, "optB88-vdW": 0.93}, {"member": "amorphous Al₂O₃ with 7.2 OH per nm²", "note": "O–H* + Hf(OiPr)₄ → O–Hf(OiPr)₃* + iPrOH. Its top is that of an earlier step, on the one way that DFT traced back from its path's start, and another way might be lower. In r²SCAN+rVV10 its products lie 0.24 eV above that top, which can matter more to its rate. In r²SCAN+rVV10 that rate is 10^4.1 s⁻¹. Even unreacted, the molecule stays bound for over a second. Its cell is the wider one. One of the face's protons moved to, or well towards, another atom under the bound molecule. The binding includes that, and no barrier to it was searched for.", "r²SCAN+rVV10": 0.93, "rev-vdW-DF2": 0.93, "optB88-vdW": 0.93, "HSE06-D3(BJ)": 0.93, "ωB97M-V": 0.93}, {"member": "amorphous HfO₂ with 6.7 OH per nm²", "note": "O–H* + Hf(OiPr)₄ → O–Hf(OiPr)₃* + iPrOH. In r²SCAN+rVV10 its products lie 0.74 eV above that top, which can matter more to its rate. In r²SCAN+rVV10 that rate is 10^3.0 s⁻¹. Even unreacted, the molecule stays bound for over a second. Its cell is the wider one.", "r²SCAN+rVV10": 1.04, "rev-vdW-DF2": 0.95, "optB88-vdW": 1.05, "HSE06-D3(BJ)": 1.02, "ωB97M-V": 1.11}, {"member": "amorphous MoO₃ with 4.1 OH per nm² (a model of molybdenum's native oxide)", "note": "O–H* + Hf(OiPr)₄ → O–Hf(OiPr)₃* + iPrOH. A path with no barrier was found. In r²SCAN+rVV10 that rate is 10^4.1 s⁻¹. The face has rearranged under the bound molecule, in that 1 of its Mo–O bonds parted. The binding includes that, and no barrier to it was searched for. D3's coefficients for Mo switch near these structures, by a step of about 0.18 eV for each such atom, so HSE06-D3(BJ)'s values are less sure.", "r²SCAN+rVV10": 0.93, "rev-vdW-DF2": 0.93, "optB88-vdW": 0.93, "HSE06-D3(BJ)": 0.93}, {"member": "amorphous Si₃N₄ with 4.3 NH₂ and 4.3 NH per nm²", "note": "N–H* + Hf(OiPr)₄ → N–Hf(OiPr)₃* + iPrOH. In r²SCAN+rVV10 its products lie 0.60 eV above that top, which can matter more to its rate. In r²SCAN+rVV10 that rate is 10^4.0 s⁻¹. Its cell is the wider one.", "r²SCAN+rVV10": 0.94, "rev-vdW-DF2": 1.1, "optB88-vdW": 0.93, "HSE06-D3(BJ)": 0.93, "ωB97M-V": 0.97}, {"member": "amorphous Ta₂O₅ with 4.7 OH per nm²", "note": "O–H* + Hf(OiPr)₄ → O–Hf(OiPr)₃* + iPrOH. A path with no barrier was found. In r²SCAN+rVV10 that rate is 10^4.1 s⁻¹. Even unreacted, the molecule stays bound for over a second. The bound molecule has a bond far longer than in the gas (Hf–O, by 21%), so it's only loosely called whole.", "r²SCAN+rVV10": 0.93, "rev-vdW-DF2": 0.93, "optB88-vdW": 0.93, "HSE06-D3(BJ)": 0.93, "ωB97M-V": 0.93}, {"member": "amorphous TiO₂ with 4.1 OH per nm²", "note": "O–H* + Hf(OiPr)₄ → O–Hf(OiPr)₃* + iPrOH. A path with no barrier was found. A neighbouring proton served, and at the path's end its group hasn't got the reacting group's own in return. In r²SCAN+rVV10 that rate is 10^4.0 s⁻¹. Even unreacted, the molecule stays bound for over a second.", "r²SCAN+rVV10": 0.94, "rev-vdW-DF2": 0.93, "optB88-vdW": 0.95, "HSE06-D3(BJ)": 0.93, "ωB97M-V": 0.94}, {"member": "amorphous WO₃ with 4.1 OH per nm² (a model of tungsten's native oxide)", "note": "O–H* + Hf(OiPr)₄ → O–Hf(OiPr)₃* + iPrOH. A path with no barrier was found. Bonds other than its own changed too, and the energies include that. In r²SCAN+rVV10 that rate is 10^4.1 s⁻¹. D3's coefficients for W switch near these structures, by a step of about 0.13 eV for each such atom, so HSE06-D3(BJ)'s values are less sure.", "r²SCAN+rVV10": 0.93, "rev-vdW-DF2": 0.93, "optB88-vdW": 0.93, "HSE06-D3(BJ)": 0.93, "ωB97M-V": 0.93}, {"member": "bare C54-TiSi₂(001)", "note": "Hf(OiPr)₄ → C₁₂H₂₇HfO₄* + H*, by C–H scission. In r²SCAN+rVV10 that rate is 10^3.0 s⁻¹. By r²SCAN+rVV10 at 250 °C its H could return within a second, so its rate holds only if that H is carried off. Even unreacted, the molecule stays bound for over a second. The face has rearranged under the bound molecule, in that 3 of its Si–Si bonds parted. The binding includes that, and no barrier to it was searched for.", "r²SCAN+rVV10": 1.04, "rev-vdW-DF2": 1.01, "optB88-vdW": 1.06}, {"member": "bare Co(0001)", "note": "Hf(OiPr)₄ → C₁₂H₂₇HfO₄* + H*, by C–H scission. In r²SCAN+rVV10 that rate is 10^4.0 s⁻¹. By r²SCAN+rVV10 at 250 °C its H could return within a second, so its rate holds only if that H is carried off. Even unreacted, the molecule stays bound for over a second. Its cell is the wider one.", "r²SCAN+rVV10": 0.93, "rev-vdW-DF2": 0.93, "optB88-vdW": 0.93}, {"member": "bare Cu(111)", "note": "Hf(OiPr)₄ → C₁₂H₂₇HfO₄* + H*, by C–H scission. In r²SCAN+rVV10 that rate is 10^3.9 s⁻¹. By r²SCAN+rVV10 at 250 °C its H could return within a second, so its rate holds only if that H is carried off. Its cell is the wider one.", "r²SCAN+rVV10": 0.94, "rev-vdW-DF2": 1.18, "optB88-vdW": 0.97}, {"member": "bare Mo(110)", "note": "Hf(OiPr)₄ → C₁₂H₂₇HfO₄* + H*, by C–H scission. In r²SCAN+rVV10 that rate is 10^4.1 s⁻¹. Even unreacted, the molecule stays bound for over a second. Its cell is the wider one.", "r²SCAN+rVV10": 0.93, "rev-vdW-DF2": 0.93, "optB88-vdW": 0.93}, {"member": "bare Pt(111)", "note": "Hf(OiPr)₄ → C₁₂H₂₇HfO₄* + H*, by C–H scission. In r²SCAN+rVV10 that rate is 10^4.1 s⁻¹. Even unreacted, the molecule stays bound for over a second. Its cell is the wider one.", "r²SCAN+rVV10": 0.93, "rev-vdW-DF2": 0.93, "optB88-vdW": 0.93}, {"member": "bare Ru(0001)", "note": "Hf(OiPr)₄ → C₁₂H₂₇HfO₄* + H*, by C–H scission. In r²SCAN+rVV10 that rate is 10^4.1 s⁻¹. By r²SCAN+rVV10 at 250 °C its H could return within a second, so its rate holds only if that H is carried off. Even unreacted, the molecule stays bound for over a second. Its cell is the wider one.", "r²SCAN+rVV10": 0.93, "rev-vdW-DF2": 0.93, "optB88-vdW": 0.93}, {"member": "bare TiN(100)", "note": "Hf(OiPr)₄ → C₁₂H₂₇HfO₄* + H*, by C–H scission, on the face's metal atoms. Another reaction is quicker, but mostly turns back (Hf(OiPr)₄ → C₁₂H₂₇HfO₄* + H*, by C–H scission, with the H going to the face's N). No value is given, since a reaction is crossed far faster than any lasts, so that the rate would rest on what happens next. Even unreacted, the molecule stays bound for over a second. Its cell is the wider one."}, {"member": "bare W(110)", "note": "Hf(OiPr)₄ → C₁₂H₂₇HfO₄* + H*, by C–H scission. In r²SCAN+rVV10 that rate is 10^4.1 s⁻¹. Even unreacted, the molecule stays bound for over a second. Its cell is the wider one.", "r²SCAN+rVV10": 0.93, "rev-vdW-DF2": 0.93, "optB88-vdW": 0.93}, {"member": "bare cubic TaN(100), distorted", "note": "Hf(OiPr)₄ → C₁₂H₂₇HfO₄* + H*, by C–H scission, on the face's metal atoms. In r²SCAN+rVV10 that rate is 10^1.3 s⁻¹. Even unreacted, the molecule stays bound for over a second. Our TaN(100) has only three planes, which may be too few. ", "r²SCAN+rVV10": 1.22, "rev-vdW-DF2": 1.03, "optB88-vdW": 1.13}, {"member": "methylated amorphous SiO₂ (a model of SiOCH), with 2.8 Si–CH₃ and 1.4 OH per nm²", "note": "O–H* + Hf(OiPr)₄ → O–Hf(OiPr)₃* + iPrOH. In r²SCAN+rVV10 its products lie 0.43 eV above that top, which can matter more to its rate. In r²SCAN+rVV10 that rate is 10^4.1 s⁻¹.", "r²SCAN+rVV10": 0.93, "rev-vdW-DF2": 0.94, "optB88-vdW": 0.93, "HSE06-D3(BJ)": 0.93, "ωB97M-V": 0.93}, {"member": "wurtzite CoO(0001) with 5.7 bridging OH per nm² (a model of cobalt's native oxide)", "note": "O–H* + Hf(OiPr)₄ → O–Hf(OiPr)₃* + iPrOH. In r²SCAN+rVV10 its products lie 0.46 eV above that top, which can matter more to its rate. In r²SCAN+rVV10 that rate is 10^4.1 s⁻¹. Even unreacted, the molecule stays bound for over a second. The face has rearranged under the bound molecule, in that 2 of its Co–O bonds parted. The binding includes that, and no barrier to it was searched for. On the cobalt oxide, rev-vdW-DF2 and optB88-vdW nearly close the slab's gap (to 0.1 and 0.2 eV, against 0.9 in r²SCAN+rVV10 and 2.6 in HSE06-D3(BJ)), so their values there deserve less trust. For two layers' loss by heat they put the products 0.4 to 1.1 eV (18 to 36%) below r²SCAN+rVV10's, where HSE06-D3(BJ) put them 0.3 eV above.", "r²SCAN+rVV10": 0.93, "rev-vdW-DF2": 0.93, "optB88-vdW": 0.93, "HSE06-D3(BJ)": 0.93}, {"member": "β-Si₃N₄(0001) with 6.0 OH and 6.0 NH per nm²", "note": "O–H* + Hf(OiPr)₄ → O–Hf(OiPr)₃* + iPrOH. In r²SCAN+rVV10 its products lie 0.52 eV above that top, which can matter more to its rate. In r²SCAN+rVV10 that rate is 10^4.1 s⁻¹.", "r²SCAN+rVV10": 0.93, "rev-vdW-DF2": 0.94, "optB88-vdW": 0.93, "HSE06-D3(BJ)": 0.93, "ωB97M-V": 0.93}]}]}